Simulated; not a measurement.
{"formula": "SrAlGeH", "space_group": "P3m1", "property": "band gap", "method": {"name": "HSE06, without phonons or spin–orbit coupling, but for the values that name the coupling", "program": "dft", "known_error": "In our tests on 150 semiconductors to which it gave 1 to 4 eV, HSE06 missed the measured gap by 0.3 eV on average, and was up to about 1 eV too narrow in ionic ones."}, "notes": ["HSE06's band edges were sought on its k-mesh, at points where the ground state's bands lie at or near their edges, and where its own levels pointed to a narrower gap. So a place that symmetry doesn't fix is usually taken from those bands, and is only rough.", "In our tests on 16 gaps under 4 eV, HSE06 with the coupling was 0.2 eV narrower than measured on average, and it can be 1 eV narrower in an ionic crystal.", "Coordinates of k are in the reciprocal axes of the conventional cell."], "values": {"band_gap_eV": 1.22, "gap_type": "indirect", "valence_top_at": "near k = (0.01, 0.01, 0.5)", "conduction_bottom_at": "M", "least_direct_gap_eV": 1.78, "least_direct_gap_at": "M", "band_gap_with_spin_orbit_eV": 1.17}, "structure": {"cell": {"a": 4.24, "c": 4.99}, "sites": [["Sr", "1a", 0, 0, 0], ["Al", "1b", "1/3", "2/3", 0.4578], ["Ge", "1c", "2/3", "1/3", 0.5601], ["H", "1b", "1/3", "2/3", 0.1111]], "relaxed_in": "r²SCAN", "starting_structure": "a calculated one from the Materials Project"}, "ground_state": {"method": "r²SCAN", "program": "dft", "energy_above_hull_meV_per_atom": 0, "band_gap_eV": 1.02, "magnetic_order": "none"}, "notes_on_the_results": {"notes": ["The gap with spin–orbit coupling is HSE06's, less the 0.05 eV that the coupling takes from the gap in r²SCAN on this structure."]}, "run_times": {"this_property": ["HSE06 single point with band energies (4 atoms, 243 k-points, bands at 3 k-points): 11 s on 16 vCPUs (AMD EPYC).", "r²SCAN+SOC single point with band energies (4 atoms, 135 k-points, with a search for the band edges over many further k-points): 6 s on 4 vCPUs (AMD EPYC).", "Together these used 3.3 vCPU-minutes.", "Of these, the runs added for a study of the band edges with spin–orbit coupling (methods run: r²SCAN+SOC) used 24 vCPU-seconds.", "A calculation may also rest on runs that weren't added for it."]}}